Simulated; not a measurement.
{"step": "Sc(N(CH3)2)* → Sc(CH3NCH2)* + H*", "face": "ScSi(010)", "about": "Part of a network of reactions for the thermal atomic layer deposition of ScSi on itself. The slab was cut from the crystal at rev-vdW-DF2's lattice (a = 3.975, b = 9.870, c = 3.658 Å), and is 7.6 Å thick, with its lowest 50% of atoms held and Sc and Si outermost. In rev-vdW-DF2 it had the lowest surface energy of 26 endings of 9 low-index faces that aren't polar, each in its smallest cell, at chemical potentials midway between those of the film's equilibria with its two neighbouring solids. In rev-vdW-DF2's tests of this slab with Cl, CO and an adatom, a finer k-mesh than the energies' moved an energy of adsorption by up to 0.01 eV (0.6%), a wider cell (where the site was the same) by 0.007 eV (0.3%), and more held layers by 0.02 eV (1.1%), where the percentages are of those energies' mean size. Its low work function can bring the program's warning of density in the vacuum, but 7.5 Å more vacuum moved the energies of HN(CH₃)₂, CH₃ and Br by at most 0.001 eV (0.1% of their binding).", "method": "Plane-wave PAW DFT in our DFT code. rev-vdW-DF2 made the structures and vibrations, from starts that learned potentials proposed, and r²SCAN+rVV10, optB88-vdW and RPBE are single points on those structures. optB88-vdW is close kin to rev-vdW-DF2, so their agreement shows little, and RPBE has no dispersion, so it binds large fragments too weakly. A star marks what is adsorbed. Each fragment is alone in its cell on a clean face, where a film that grows is crowded and rough. Energies are electronic, with no zero-point energy unless they say so. The slab is Sc32Si32, with its lowest 32 atoms held, in a cell of 1.16 nm² by 27.5 Å, with a dipole correction. Its k-mesh is 2×2 shifted for structures and 3×3 for energies, which are extrapolated from a Gaussian smearing of 0.2 eV. Each energy had a search for lower electronic states. rev-vdW-DF2's also tested for a magnet, and the other methods have spin only where it found one. Wavenumbers are with the slab held still, so by the reduced mass the stretch of a bond to one of its atoms is too low, by up to about half where that atom is much the lighter. Reactants and products are each at their lowest found, and apart, from runs that aren't among those timed here. Atoms count as bonded within 1.22 times the sum of their covalent radii plus 0.1 Å, and hollows of different stacking aren't told apart.", "search": "The learned potential PET-MAD began 18 scans and 40 guesses with the bonds half made, and refined the lowest, which it also tried at 24 other places. Another learned potential climbed from 32 copies of the lowest tops. DFT tried 3 of the lowest paths, and a lower one may exist. Moves between sites and conformers are taken to be faster than the step. One calculator jumped between all these structures, which is the likely cause of any warning on its trajectory's energy.", "known_errors": ["Against 15 barriers of small molecules on Ru, Rh, Ir and NiAl, derived from measurements (three are those of functionals that match molecular beams, one of them RPBE), the mean absolute error was 0.41 eV (46% of the mean size) in rev-vdW-DF2, 0.50 (55%) in r²SCAN+rVV10, 0.35 (39%) in optB88-vdW and 0.16 (18%) in RPBE. On average rev-vdW-DF2 put the 7 from the gas 0.56 eV (77%) too low, the 5 splittings on the surface 0.29 eV (31%) too low and the 3 recombinations 0.28 eV (22%) too high. In rev-vdW-DF2, 29 differences between them of over 0.2 eV (0.87 on average) were 58% off, and 86% had the right sign. So rev-vdW-DF2 missed our pass mark (0.2 eV and 25%, with differences under 50% off and 85% right in sign). RPBE met it. Trends between faces are barely tested. No measured case had a halogen, a precursor or a large ligand, or was on Mo or a silicide.", "In all 26 whole reactions that were checked against tabulated enthalpies (of metal halides, carbonyls and RuO₄), all four methods put the way from the gaseous precursor to the film too far uphill, by a mean 1.6 to 1.9 eV a molecule (47% to 57% of the mean size). Their spread doesn't show this error, and how it's shared among the steps is unknown.", "A random 162 steps were searched again on PET-MAD alone, about three times as hard and from another seed. In rev-vdW-DF2 its top was over 0.1 eV lower (about 14% of a typical barrier) in 24, and that much higher in 11. Only 10 of the lower ones were converged saddles that lead to the products, and those were at most 0.5 eV lower.", "As a test of the program alone, VASP made r²SCAN+rVV10 single points on the same structures for 1099 steps of smaller fragments without spin. Its barriers differed from our DFT code's by a mean 0.004 eV (0.6% of their mean size), and by at most 0.03."], "outcome": "The top is a saddle that was converged on DFT's forces, with a negative curvature along its mode. DFT relaxations from its two sides gave the structures before and after it. Those could stop at 0.05 eV/Å, so either may be a shelf and no true minimum.", "top_above_the_reactants_eV": {"rev-vdW-DF2": 0.61, "r²SCAN+rVV10": 0.68, "optB88-vdW": 0.64, "RPBE": 0.71, "range": "0.10 eV, 15% of their mean size (0.07 eV without RPBE)"}, "reaction_energy_eV": {"rev-vdW-DF2": -0.46, "r²SCAN+rVV10": -0.51, "optB88-vdW": -0.48, "RPBE": -0.33, "range": "0.18 eV, 40% of their mean size (0.05 eV without RPBE)", "signs": "agree"}, "rates": {"about": "By transition-state theory, at kT/h over the highest in free energy of the top and the two sides, with no tunnelling, diffusion or count of equivalent paths. Where two fragments meet, a constant is per site, and is to be multiplied by both coverages. The adsorbate's atoms vibrate harmonically on a rigid slab, with imaginary modes and those under 50 cm⁻¹ raised to that, which understates the entropy of what is loosely bound.", "°C": [200, 300, 400], "forward": {"rev-vdW-DF2_zero_point_change_to_the_top_eV": -0.17, "rev-vdW-DF2_prefactor_over_the_top_at_300_°C_per_s": "3.1e+12", "log10_rate_constant_per_s": {"rev-vdW-DF2": [7.7, 8.6, 9.2], "r²SCAN+rVV10": [7.0, 8.0, 8.7], "optB88-vdW": [7.4, 8.4, 9.0], "RPBE": [6.7, 7.7, 8.5], "range": [1.0, 0.9, 0.7], "range_without_RPBE": [0.7, 0.6, 0.5]}}, "backward": {"rev-vdW-DF2_zero_point_change_to_the_top_eV": 0.01, "rev-vdW-DF2_prefactor_over_the_top_at_300_°C_per_s": "2.8e+13", "log10_rate_constant_per_s": {"rev-vdW-DF2": [1.8, 3.9, 5.3], "r²SCAN+rVV10": [0.5, 2.8, 4.4], "optB88-vdW": [1.3, 3.5, 5.0], "RPBE": [2.1, 4.2, 5.6], "range": [1.6, 1.4, 1.2], "range_without_RPBE": [1.3, 1.1, 0.9]}}}, "in_rev-vdW-DF2": {"apart": {"Sc(N(CH3)2)*": "Sc to 4 Sc and 1 Si; N to 1 Sc", "Sc(CH3NCH2)*": "Sc to 4 Sc and 1 Si; C to 1 Sc; N to 1 Sc", "H*": "H to 2 Sc"}, "along_the_path": {"before": {"eV_against_the_top_on_the_structures_mesh": -0.61, "parting_C7–H9_Å": 1.12, "bonded": "Sc to 4 Sc and 1 Si; N to 1 Sc"}, "top": {"eV_against_the_top_on_the_structures_mesh": 0.0, "parting_C7–H9_Å": 1.63, "bonded": "Sc to 4 Sc and 1 Si; N to 1 Sc; H to 1 Sc"}, "after": {"eV_against_the_top_on_the_structures_mesh": -1.06, "parting_C7–H9_Å": 3.32, "bonded": "Sc to 2 Sc and 1 Si; N to 1 Sc; H to 1 Sc"}}, "at_the_top": {"bonds_to_the_slab_Å": {"Sc1–Si(s)": [2.59], "Sc1–Sc(s)": [3.22, 3.27, 3.39, 3.42], "N6–Sc(s)": [2.21], "H9–Sc(s)": [2.26]}, "own_bonds_Å": {"Sc1–N6": 2.19, "C2–N6": 1.47, "Sc1–C7": 2.35, "N6–C7": 1.41, "Sc1–H9": 1.9}, "bader_charge_e": -0.23, "bader_charges_e": {"Sc1": 0.98, "C2": 0.3, "N6": -1.23, "C7": 0.19}, "work_function_eV": {"clean": 2.93, "with_it": 2.89}, "d_band_centre_of_the_bonded_atoms_when_clean_eV": 1.38, "moment_of_the_cell_μB": 0.43, "largest_move_of_a_slab_atom_Å": 0.17, "wavenumbers_cm-1": "1050i 66 72 79 106 158 197 215 228 329 385 463 557 727 904 1012 1051 1082 1171 1180 1390 1408 1425 1443 1459 2801 2882 2891 2972 3021", "structure_Å": "Sc1 0.00 0.00 2.07; C2 -2.58 0.80 3.28; H3 -2.75 1.75 2.75; H4 -1.81 0.98 4.07; H5 -3.50 0.50 3.81; N6 -2.17 -0.23 2.32; C7 -1.68 -1.41 2.91; H8 -1.51 -1.37 4.01; H9 -0.31 -1.87 2.16; H10 -2.14 -2.35 2.59; Si(s) 0.08 0.04 -0.52; Sc(s) -0.11 2.72 0.04; Sc(s) 2.76 0.03 0.06; Sc(s) -2.60 0.02 0.17; Sc(s) 0.32 -2.60 0.12"}}, "run_times": ["a search for a fragment's poses with the learned potential PET-MAD (74 atoms): 372 s on 16 vCPUs (Intel Xeon).", "a search for a step's saddles with the learned potential PET-MAD (74 atoms): 1,194 s on 16 vCPUs (AMD EPYC).", "rev-vdW-DF2 search for a saddle and its ends in our DFT code, with the learned potential PET-MAD choosing the steps, 2 runs (74 atoms): 1,437 to 2,249 s each on 16 vCPUs (Intel Xeon).", "rev-vdW-DF2 relaxation of a slab in our DFT code (64 atoms): 66 s on 16 vCPUs (Intel Xeon).", "rev-vdW-DF2 single point on a slab in our DFT code, with a search for lower electronic states, 3 runs (64 to 74 atoms): 44 to 732 s each on 16 vCPUs (AMD EPYC, Intel Xeon).", "r²SCAN+rVV10 single point on a slab in our DFT code, with a search for lower electronic states, 2 runs (64 to 74 atoms): 309 to 729 s each on 16 vCPUs (AMD EPYC, Intel Xeon).", "optB88-vdW single point on a slab in our DFT code, with a search for lower electronic states, 2 runs (64 to 74 atoms): 57 to 650 s each on 16 vCPUs (Intel Xeon).", "RPBE single point on a slab in our DFT code, with a search for lower electronic states, 2 runs (64 to 74 atoms): 38 to 384 s each on 16 vCPUs (AMD EPYC).", "searches for saddles and their ends with a learned potential, and not DFT (74 atoms): 34 s on one shared H100.", "rev-vdW-DF2 force constants of an adsorbate by finite differences in our DFT code, 2 runs (74 atoms): 1,145 to 3,667 s each on 16 vCPUs (Intel Xeon)."]}